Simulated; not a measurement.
{"formula": "TlNiVBr6", "space_group": "C2", "property": "band gap", "method": {"name": "HSE06, without phonons or spin–orbit coupling, but for the values that name the coupling", "program": "dft", "known_error": "In our tests on 44 magnetic insulators of 3d metals, HSE06 missed the measured gap, mostly an edge of absorption, by 0.7 eV on average, and was usually too wide."}, "notes": ["Whether the gap is direct is judged in the zone of the magnetic cell, which is twice as large as the crystal's primitive cell and folds its bands.", "HSE06 can hold up moments and open a false gap in a compound that is really a metal, as many with one d electron or a mixed valence are.", "That is with the moments along c, and is only an estimate, since a magnet's band edges may be other states in the two methods.", "The remaining notes are on the crystal's structure and ground state.", "r²SCAN+U+rVV10 can choose the wrong magnetic order, or give one to a crystal that really has none.", "With a U, an order of the d orbitals can distort a crystal far more than it really does."], "caution": "The crystal's structure or ground state is in some doubt; see the notes after the results.", "structure": {"cell": {"a": 6.621, "b": 11.419, "c": 7.147, "beta": 90.71}, "sites": [["Tl", "2a", 0, 0, 0], ["Ni", "2b", 0, 0.6685, 0.5], ["V", "2b", 0, 0.3323, 0.5], ["Br", "4c", 0.1263, 0.5013, 0.7061], ["Br", "4c", 0.1853, 0.8176, 0.7043], ["Br", "4c", 0.1862, 0.1879, 0.7052]], "relaxed_in": "r²SCAN+U+rVV10 (U = 2.4 eV on Ni and 1 eV on V)", "starting_structure": "a calculated one from the Alexandria database"}, "values": {"band_gap_eV": 2.15, "gap_type": "indirect", "least_direct_gap_eV": 2.21, "band_gap_with_spin_orbit_eV": 2.11, "sizes_of_the_largest_moments_within_atomic_spheres_μB": {"V": 1.84, "Ni": 1.64}}, "ground_state": {"method": "r²SCAN+U+rVV10", "program": "dft", "energy_above_hull_meV_per_atom": 45, "band_gap_eV": 1.25, "band_gap_with_spin_orbit_eV": 1.21, "magnetic_order": "antiferromagnetic"}, "notes_on_the_results": {"notes": ["The gap with spin–orbit coupling is HSE06's, less the 0.04 eV that the coupling takes from the gap in r²SCAN+U+rVV10 on this structure.", "The remaining notes are on the crystal's structure and ground state.", "The crystal's relaxation began in space group P312 with 9 atoms in the primitive cell, and didn't keep that symmetry."]}, "run_times": {"this_property": ["HSE06 single point with band energies (18 atoms, 24 k-points, bands at 4 k-points, spin-polarised): 3.0 min on 32 vCPUs (Intel Xeon)."]}}